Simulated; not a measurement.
{"formula": "Ti6Sn2N", "space_group": "Fm-3m", "property": "magnetic moments under pressure", "method": {"name": "r²SCAN, from cells of slightly less and more volume with the shape and atoms relaxed, at 0 K", "program": "dft", "known_error": "In our tests of r²SCAN on three strongly magnetic metals, the net moment's fall with pressure was within 12% of the measured one in two of them, but three times too small in YFe₂, and in 29 crystals whose d ln m/d ln V was 1 or more, another meta-GGA found no magnetic order in half, and typically differed by a factor of two in the rest."}, "notes": ["The values leave out spin–orbit coupling."], "caution": "The crystal's structure or ground state is in some doubt; see the notes after the results.", "structure": {"cell": {"a": 8.333}, "sites": [["Ti", "24e", 0.2544, 0, 0], ["Sn", "8c", 0.25, 0.25, 0.25], ["N", "4a", 0, 0, 0]], "relaxed_in": "r²SCAN", "starting_structure": "a calculated one from the Alexandria database"}, "values": {"log_moment_slope_with_log_volume": 4.72, "hydrostatic_bulk_modulus_GPa": 137}, "ground_state": {"method": "r²SCAN", "program": "dft", "energy_above_hull_meV_per_atom": 55, "magnetic_order": "antiferromagnetic", "kind_of_order_is_decided_in_this_method": false}, "notes_on_the_results": {"notes": ["With 2% less and more volume (steps of 0.02 in ln V), and the shape and atoms relaxed, in the same magnetic order, the pressure changes by +2.86 and −2.60 GPa, which is a bulk modulus of 137 GPa.", "The integral of the spin density's size, which is 0.34 μB per atom, changes by −8.97% when squeezed and by +9.92% when stretched, so d ln m/d ln V is 4.72.", "The remaining notes are on the crystal's structure and ground state.", "The crystal's relaxation began in space group I4/mmm with 9 atoms in the primitive cell, and ended within 0.03 Å of the higher symmetry of space group Fm-3m.", "The crystal lies 55 meV per atom above another structure of this formula, one from OQMD in space group P-3m1.", "The magnetic order is undecided, since the lowest states are too close to rank with confidence. Only some starts reach its moments, and DFT often gives such a metal moments that the real one lacks, so this one's may not be real.", "In its magnetic order, a distortion shifts atoms by up to 0.01 Å, which is averaged out in the structure that is given."]}, "run_times": {"this_property": ["r²SCAN relaxation in a fixed cell, 7 runs (18 atoms, 294 k-points, spin-polarised): from 19 s (1 step) to 42 s (4 steps) on 16 vCPUs (Intel Xeon), summing to 3.4 min."]}}